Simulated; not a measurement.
{"formula": "YMnInS3", "space_group": "Pnma", "property": "refractive index and optical absorption", "method": {"name": "r²SCAN by independent particles, moved to HSE06's gap, without excitons, local fields, phonons or spin–orbit coupling", "program": "dft", "known_error": "We have no test on magnets, and in our tests on 54 other crystals with direct gaps over 1.2 eV, it missed the refractive index measured below the gap by 3% on average."}, "notes": ["In a magnet one shift for all transitions is crude, and those within an ion's own shell, which colour many such crystals, are missing. Its magnetic order, with its orbitals, has less symmetry than the given structure, and so adds to any difference between polarisations. Domains, or warmth, would average that part out.", "Spin–orbit coupling, which is left out, may change the gap and this spectrum.", "The onsets share the error of HSE06's gap. In our tests on eight chalcogenides of divalent manganese, HSE06 missed the measured gap by 0.3 eV on average, and was about 1 eV too narrow in the one oxide.", "The remaining notes are on the crystal's structure and ground state.", "r²SCAN can choose the wrong magnetic order, or give one to a crystal that really has none."], "caution": "Some of these results are doubtful; see the notes after them.", "values": {"refractive_index_at_long_wavelengths": 2.92, "electronic_permittivity": 8.5, "refractive_index_at_589_nm": 3.52, "refractive_index_at_589_nm_by_polarisation": {"along a": 3.31, "along b": 3.49, "along c": 3.8}, "birefringence_at_long_wavelengths": 0.199, "birefringence_at_589_nm": 0.488, "abbe_number": null, "onset_of_direct_absorption_at_1_per_μm_eV": 1.86, "onset_above_band_gap_eV": 0.06, "onset_of_direct_absorption_at_10_per_μm_eV": 2.04, "direct_absorption_at_589_nm_per_μm": 12, "efficiency_of_an_ideal_solar_cell_0.5_μm_thick_by_direct_absorption_percent": 25.1}, "structure": {"cell": {"a": 11.853, "b": 3.945, "c": 11.638}, "sites": [["Y", "4c", 0.0144, 0.25, 0.1655], ["Mn", "4c", 0.2759, 0.25, 0.8377], ["In", "4c", 0.1676, 0.25, 0.5421], ["S", "4c", 0.1051, 0.25, 0.9459], ["S", "4c", 0.2528, 0.25, 0.212], ["S", "4c", 0.4765, 0.25, 0.8287]], "relaxed_in": "r²SCAN", "starting_structure": "a calculated one from the Open Quantum Materials Database"}, "ground_state": {"method": "r²SCAN", "program": "dft", "energy_above_hull_meV_per_atom": 84, "magnetic_order": "antiferromagnetic"}, "notes_on_the_results": {"notes": ["Every transition is moved up by 0.37 eV, which makes the least direct gap 1.80 eV, as in HSE06. That is also its band gap.", "The transition across r²SCAN's least direct gap is forbidden or nearly so: its Kane energy 2|p|²/m is under 0.01 eV. The first transition at that point whose mean Kane energy is 1 eV or more lies 0.16 eV higher.", "Some polarisation reaches 1 per μm at 1.84 eV, and at 1.97 eV all of them do, a spread of 0.13 eV. By axis, it is first reached at 1.96 eV along a, 1.84 eV along b and 1.89 eV along c.", "Up to 9 eV, the mean ε₂, smoothed by 0.1 eV, has a peak of 8.9 at 5.1 eV.", "Light of 589 nm lies above the direct gap, so the index there is the real part of a complex one, which we haven't tested and which can change fast with the wavelength. The mean index doesn't rise from 656 nm to 486, where it is 3.59 and 3.54, so it has no Abbe number.", "Sunlight (AM1.5G) offers 19.7 mA/cm² above the band gap of 1.80 eV, of which a film 500 nm thick on a mirror, with no reflection at its front, absorbs 18.2. With only the radiative loss of a perfect absorber with that gap, a film's efficiency would be 25.1%.", "The order of its spins splits polarisations that the given structure makes alike, so the spread of the onsets is unsure, and the birefringence may owe something to that order.", "The remaining notes are on the crystal's structure and ground state.", "Without a U, the gap in r²SCAN of a compound with moments on an open d shell can be several times too narrow."]}, "run_times": {"this_property": ["HSE06 single point with band energies (48 atoms, 6 k-points, bands at 8 k-points, spin-polarised): 2.0 min on 32 vCPUs (Intel Xeon).", "PBEsol+U single point (48 atoms, 2 k-points, spin-polarised): 43 s on 4 vCPUs (Intel Xeon).", "HSE06 single point (48 atoms, 6 k-points, spin-polarised): 2.4 min on 32 vCPUs (Intel Xeon).", "r²SCAN single point with independent-particle optics (48 atoms, 40 k-points, 509 bands, k·p interpolation between the k-points, spin-polarised): 5.6 min on 16 vCPUs (Intel Xeon).", "r²SCAN single point with independent-particle optics (48 atoms, 40 k-points, 1 k-point for the optics, 149 empty bands, spin-polarised): 2.4 min on 16 vCPUs (Intel Xeon).", "Together these used 4.5 vCPU-hours."]}}